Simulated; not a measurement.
{"formula": "Na4CuMo3O12", "space_group": "P-1", "property": "magnetic ground state among collinear orders", "method": {"name": "r²SCAN", "program": "dft", "known_error": "On insulators without a U in our tests, it told rightly whether a magnet has a net moment or is an antiferromagnet in 124 of 135, missed measured ordered moments by 0.4 μB on average, and gave an order to 9 of 22 that really have none. Its competing phases and elements may have used any of our builds. Put on one zero, their energies agreed within 0.13 meV per atom in nine of ten, but about one magnetic run in fifty ended in another state."}, "notes": ["The moments are spins alone, and a site's is that within a sphere whose radius is about 0.4 of its atom's shortest bond.", "A label such as Cu1 counts that element's sites, in the structure's order."], "caution": "Some of these results are doubtful; see the notes after them.", "values": {"magnetic_order": "antiferromagnetic", "kind_of_order_is_decided_in_this_method": true, "net_moment_μB_per_formula_unit": 0.0, "site_moments_μB": {"Cu1": [0.67, -0.67], "Cu2": [0.68, -0.68], "O1": [0.04, -0.04], "O6": [0.05, -0.05], "O7": [0.06, -0.06], "O12": [0.05, -0.05], "O14": [0.05, -0.05], "O16": [0.05, -0.05], "O22": [0.05, -0.05], "O24": [0.05, -0.05]}, "list_of_orders": [{"order": "the ground state's order (spins opposed in all of the Cu2–Cu2 pairs at 3.39 Å, none of the Cu1–Cu2 pairs at 5.69 Å, all at 5.90 Å and all of the Cu1–Cu1 pairs at 8.64 Å)", "energy_meV_per_magnetic_atom": -10.5}, {"order": "spins opposed in all of the Cu2–Cu2 pairs at 3.39 Å, none of the Cu1–Cu2 pairs at 5.69 Å, all at 5.90 Å and none of the Cu1–Cu1 pairs at 8.64 Å", "energy_meV_per_magnetic_atom": -10.5}, {"order": "spins opposed in all of the Cu2–Cu2 pairs at 3.39 Å, none of the Cu1–Cu2 pairs at 5.69 Å, none at 5.90 Å and all of the Cu1–Cu1 pairs at 8.64 Å", "energy_meV_per_magnetic_atom": -10.3}, {"order": "parallel spins", "energy_meV_per_magnetic_atom": 0}]}, "structure": {"cell": {"a": 9.322, "b": 10.22, "c": 12.945, "alpha": 105.35, "beta": 93.04, "gamma": 106.39}, "sites": [["Na", "1a", 0, 0, 0], ["Na", "1g", 0, 0.5, 0.5], ["Na", "2i", -0.0029, 0.2465, 0.2576], ["Na", "2i", 0.124, 0.9112, 0.4672], ["Na", "2i", 0.2222, 0.0089, 0.2367], ["Na", "2i", 0.2277, 0.5163, 0.7387], ["Na", "2i", 0.4406, 0.9988, 0.8753], ["Na", "2i", 0.4788, 0.6391, 0.1057], ["Na", "2i", 0.5167, 0.1131, 0.6409], ["Cu", "2i", 0.1412, 0.4241, 0.9638], ["Cu", "2i", 0.4655, 0.5148, 0.3745], ["Mo", "2i", 0.1665, 0.1428, 0.7558], ["Mo", "2i", 0.1677, 0.6242, 0.2428], ["Mo", "2i", 0.1919, 0.7515, 0.9852], ["Mo", "2i", 0.2306, 0.2859, 0.476], ["Mo", "2i", 0.3813, 0.2785, 0.1183], ["Mo", "2i", 0.3891, 0.7709, 0.5965], ["O", "2i", -0.0014, 0.7324, 0.0036], ["O", "2i", 0.039, 0.2706, 0.4787], ["O", "2i", 0.0457, 0.0177, 0.8082], ["O", "2i", 0.042, 0.5064, 0.2988], ["O", "2i", 0.1114, 0.0922, 0.6163], ["O", "2i", 0.1222, 0.563, 0.0972], ["O", "2i", 0.1583, 0.3195, 0.8192], ["O", "2i", 0.1616, 0.7984, 0.2947], ["O", "2i", 0.2032, 0.1817, 0.1408], ["O", "2i", 0.2127, 0.847, 0.8905], ["O", "2i", 0.2185, 0.6757, 0.6302], ["O", "2i", 0.2466, 0.5938, 0.9265], ["O", "2i", 0.2456, 0.1158, 0.4192], ["O", "2i", 0.2719, 0.3893, 0.3827], ["O", "2i", 0.3096, 0.8559, 0.106], ["O", "2i", 0.326, 0.373, 0.6132], ["O", "2i", 0.3556, 0.1416, 0.7807], ["O", "2i", 0.355, 0.8777, 0.5167], ["O", "2i", 0.3575, 0.6312, 0.2744], ["O", "2i", 0.3615, 0.3902, 0.037], ["O", "2i", 0.4668, 0.1569, 0.0473], ["O", "2i", 0.4748, 0.6459, 0.5189], ["O", "2i", 0.4922, 0.1077, 0.2875], ["O", "2i", 0.4984, 0.3867, 0.2436]], "relaxed_in": "r²SCAN", "starting_structure": "a measured one from the Crystallography Open Database"}, "ground_state": {"method": "r²SCAN", "program": "dft", "energy_above_hull_meV_per_atom": 15}, "notes_on_the_results": {"notes": ["By their coarse meshes of k-points, the list's energies can be several meV off.", "Spins are opposed in all of the Cu2–Cu2 pairs at 3.39 Å and in all of the Cu1–Cu1 pairs at 3.47 Å. The spins form alternating (1 −1 2) layers, 1.8 to 3.4 Å apart.", "This is the lowest state found from 33 collinear starts. The list's distances and energies, per Cu, are from rougher runs with fewer k-points, on the structure relaxed from parallel spins. With the full k-points, and relaxed only where that promised a gain, this state lies 10.5 meV per Cu below parallel spins. Relaxing this order promised next to no gain, so its structure is the one to which the parallel start relaxed. The list leaves out further states, from −10.3 up.", "Without a U, the gap in r²SCAN of a compound with moments on an open d shell can be several times too narrow."]}}